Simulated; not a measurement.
{"formula": "CrNiRh6", "space_group": "P4/mmm", "property": "magnetic moments under pressure", "method": {"name": "r²SCAN, from cells of slightly less and more volume with the shape and atoms relaxed, at 0 K", "program": "dft", "known_error": "In our tests of r²SCAN on three strongly magnetic metals, the net moment's fall with pressure was within 12% of the measured one in two of them, but three times too small in YFe₂, and in 29 crystals whose d ln m/d ln V was 1 or more, another meta-GGA found no magnetic order in half, and typically differed by a factor of two in the rest."}, "notes": ["The remaining notes are on the crystal's structure and ground state.", "r²SCAN puts the magnetic metals Cr, Fe and Co too low in energy beside many of their compounds, so one that has been made can seem unstable, most of all where that element is among its competing phases.", "r²SCAN can give a metal moments that are too large, or that the real one lacks, and can choose the wrong order."], "values": {"log_moment_slope_with_log_volume": 2.23, "hydrostatic_bulk_modulus_GPa": 241}, "structure": {"cell": {"a": 3.762, "c": 7.529}, "sites": [["Cr", "1a", 0, 0, 0], ["Ni", "1b", 0, 0, 0.5], ["Rh", "1c", 0.5, 0.5, 0], ["Rh", "1d", 0.5, 0.5, 0.5], ["Rh", "4i", 0, 0.5, 0.2511]], "relaxed_in": "r²SCAN", "starting_structure": "a calculated one from the Alexandria database"}, "ground_state": {"method": "r²SCAN", "program": "dft", "energy_above_hull_meV_per_atom": 9, "magnetic_order": "ferrimagnetic"}, "notes_on_the_results": {"notes": ["With 2% less and more volume (steps of 0.02 in ln V), and the shape and atoms relaxed, in the same magnetic order, the pressure changes by +5.07 and −4.57 GPa, which is a bulk modulus of 241 GPa. Each 1% of volume changes a by 0.33% and c by 0.33%.", "The integral of the spin density's size, which is 0.79 μB per atom, changes by −4.41% when squeezed and by +4.52% when stretched, so d ln m/d ln V is 2.23. The net moment changes by −0.066 and +0.078 μB per formula unit."]}, "run_times": {"this_property": ["r²SCAN relaxation in a fixed cell, 5 runs (8 atoms, 800 k-points, spin-polarised): from 15 s (1 step) to 22 s (3 steps) on 16 vCPUs (AMD EPYC), summing to 86 s."]}}